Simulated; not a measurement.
{"formula": "FeZr3F15", "space_group": "R-3c", "property": "orbital make-up of the electronic states", "method": {"name": "r²SCAN+U (U = 2.5 eV on Fe), with Löwdin's projections of the states", "program": "our DFT code", "known_error": "In our tests on eleven compounds of Cr to Ni, VASP's U, which acts on other orbitals than our DFT code's, gave the d states 1 to 9 points more of the valence edge, in one made the lowest empty state another band's, and moved the d states' centre up by up to 0.4 eV and the anion's p down by up to 0.6 in the five where those were compared, while another choice of orbitals often changes a share by 10 to 60% of itself."}, "notes": ["Our DFT code projects the states on free atoms' orbitals, made orthogonal by Löwdin's method, and our own script averages over energy, so counts and shares are approximate.", "A shell's centre is the mean energy of the middle 80% of its filled states, over all its element's atoms, and its marks are the means around their 10% and 90% points. Its count includes its share of the bonds, so a formally empty shell has one too.", "What a shell has below the lowest energy that is counted, as in the 2s bands of N, O and F, is left out, so its count can be short.", "Energies are from the valence-band top, and states are counted down to −12 eV. A shell may have gaps between its marks, so its centre is a mean and needn't be a level. Weight in a distant band can pull a mark far out, and the centre too.", "The U lowers the filled states of the shell that it acts on and raises the empty ones, so these figures depend on its size.", "The shares of the highest filled and the lowest empty state are means over any states that are degenerate with them. Those within 0.3 eV can differ, since a flatter band nearby can outweigh that state.", "The rest of the states lies in shells that aren't named, such as most elements' outer s, or in no orbital, as between the atoms. Most metals' empty p shells aren't projected on, so their neighbours' counts and shares take in part of that weight.", "The remaining notes are on the crystal's structure and ground state.", "In our tests on five chlorides and bromides, the gap in r²SCAN with a U was up to 1.5 eV too narrow. We have tested no fluoride, whose gap may be several eV too narrow.", "r²SCAN+U can choose the wrong magnetic order, or give one to a crystal that really has none."], "caution": "The crystal's structure or ground state is in some doubt; see the notes after the results.", "structure": {"cell": {"a": 11.95, "c": 11.059}, "sites": [["Fe", "6a", 0, 0, 0.25], ["Zr", "18e", 0.432, 0, 0.25], ["F", "18e", 0.7077, 0, 0.25], ["F", "36f", 0.0579, 0.4808, 0.6227], ["F", "36f", 0.0734, 0.155, 0.1486]], "relaxed_in": "r²SCAN+U (U = 2.5 eV on Fe)", "starting_structure": "a guess, made by putting other elements into another crystal's structure, and relaxing or resizing it with learned potentials"}, "values": {"filled_shells": {"Fe 3d": {"electrons_per_atom": 5.5, "centre_eV": -4.78, "lower_mark_eV": -6.0, "upper_mark_eV": -0.9}, "Zr 4d": {"electrons_per_atom": 1.4, "centre_eV": -3.63, "lower_mark_eV": -4.5, "upper_mark_eV": -1.9}, "F 2p": {"electrons_per_atom": 5.6, "centre_eV": -2.03, "lower_mark_eV": -4.1, "upper_mark_eV": -0.4}}, "shares_within_0.3_eV_of_the_valence_band_top_percent": {"F 2p": 86, "Fe 3d": 12, "Zr 4d": 1, "the rest": 1}, "shares_within_0.3_eV_of_the_conduction_band_bottom_percent": {"Fe 3d": 92, "F 2p": 7, "Zr 4d": 1}, "shares_of_the_highest_filled_state_percent": {"F 2p": 78, "Fe 3d": 19, "Zr 4d": 2, "the rest": 2}, "shares_of_the_lowest_empty_state_percent": {"Fe 3d": 91, "F 2p": 6, "Zr 4d": 2}, "other_spins_edge_below_the_valence_band_top_eV": 0.2, "other_spins_edge_above_the_conduction_band_bottom_eV": 1.85, "top_and_bottom_have_opposite_spins": true}, "ground_state": {"method": "r²SCAN+U", "program": "our DFT code", "energy_above_hull_meV_per_atom": 5, "magnetic_order": "ferromagnetic", "kind_of_order_is_decided_in_this_method": false}, "notes_on_the_results": {"notes": ["The remaining notes are on the crystal's structure and ground state.", "The magnetic order is undecided, since the lowest states are too close to rank with confidence."]}, "run_times": {"this_property": ["Our DFT code, r²SCAN+U single point with density of states (38 atoms, 4×4×4 k-mesh, 8×8×8 k-mesh for the density of states, spin-polarised): 2.2 min on 16 vCPUs (Intel Xeon)."]}}